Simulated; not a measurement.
{"formula": "La2Pa2Te7", "space_group": "Imm2", "property": "band gap", "method": {"name": "HSE06, without phonons or spin–orbit coupling", "program": "dft", "known_error": "In our tests HSE06 left no gap in two magnets that are measured to have one of about 1 eV or more."}, "notes": ["The calculation keeps the crystal's symmetry, so it could miss a gap that needs orbitals or charges to order, or atoms to pair.", "The remaining notes are on the crystal's structure and ground state.", "Few compounds of Pa have been made, so a missing competing phase is likelier than usual.", "A partly filled 5f shell has several states in r²SCAN, and a calculation can end in one that is up to 0.1 eV per atom above the lowest, with another gap and another ranking of the magnetic orders. In our tests, r²SCAN's volumes for metals with moments on uranium, plutonium or americium ran from 6% too small to 15% too large.", "The ground state's moments on protactinium are the spins alone, without the orbital moments that spin–orbit coupling brings. The real moments on protactinium, and their order, may be quite different, and in many such metals they vanish.", "DFT can miss strong correlation in the 5f bands of protactinium, so the real states at the Fermi level may be quite different.", "r²SCAN+rVV10 can give a metal moments that are too large, or that the real one lacks, and can choose the wrong order."], "caution": "The crystal's structure or ground state is in some doubt; see the notes after the results.", "values": {"band_gap_eV": 0.0}, "structure": {"cell": {"a": 4.394, "b": 16.192, "c": 9.886}, "sites": [["La", "4d", 0, 0.2365, 0], ["Pa", "2a", 0, 0, 0.2375], ["Pa", "2b", 0, 0.5, 0.1903], ["Te", "2a", 0, 0, 0.9246], ["Te", "4d", 0, 0.1054, 0.5129], ["Te", "4d", 0, 0.3217, 0.2939], ["Te", "4d", 0, 0.3659, 0.6966]], "relaxed_in": "r²SCAN+rVV10", "starting_structure": "a calculated one from the Alexandria database"}, "ground_state": {"method": "r²SCAN+rVV10", "program": "dft", "energy_above_hull_meV_per_atom": 30, "band_gap_eV": 0.0, "band_gap_with_spin_orbit_eV": 0.0, "magnetic_order": "ferromagnetic", "kind_of_order_is_decided_in_this_method": false}, "notes_on_the_results": {"notes": ["The valence and conduction bands overlap, by at least 0.13 eV.", "It isn't counted as a half-metal in HSE06: the minority spin has a gap of 0.14 eV, but the Fermi level lies at or beyond its lower edge.", "The remaining notes are on the crystal's structure and ground state.", "The magnetic order is undecided, since the lowest states are too close to rank with confidence.", "The ground state's bands, in r²SCAN+rVV10, touch or overlap only slightly, and that functional can close a real gap.", "Spin–orbit coupling takes the ground state's density of states at the Fermi level from 0.11 to 0.24 per eV per atom."]}, "run_times": {"this_property": ["HSE06 single point with band energies, unfinished (11 atoms, 60 k-points, bands at 7 k-points, spin-polarised): 5.0 h on 16 vCPUs (Intel Xeon).", "PBEsol+U single point, 3 runs (11 atoms, 16 k-points, spin-polarised): 46 s to 2.4 min each on 4 vCPUs (Intel Xeon), summing to 4.0 min.", "PBEsol+U search for the lowest filling of the orbitals (11 atoms, 16 k-points, spin-polarised, light settings): 8.7 min on 4 vCPUs (Intel Xeon).", "HSE06 single point with band energies (11 atoms, 60 k-points, bands at 7 k-points, spin-polarised): 21 min on 32 vCPUs (Intel Xeon).", "Together these used 92 vCPU-hours."]}}